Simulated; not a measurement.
{"formula": "TaV2Se2S4", "space_group": "P3m1", "property": "magnetocrystalline anisotropy and orbital moments", "method": {"name": "r²SCAN with spin–orbit coupling, in the projected form, by second variation, summed by tetrahedra", "program": "dft", "known_error": "On 20 ferromagnetic metals in our tests, given their measured structures and orders, it had the measured easy direction for 16 and the anisotropy constant within a factor of two for 10, but another order can reverse its sign. r²SCAN has no unique form for spins that can tilt. On 60 random magnets with small cells, in the DFT code but with smearing, older PAW data and coarser k-meshes, the spin–orbit part in its multicollinear form, which we trust less, differed from the projected form's by a median of 21%, and had the other sign for 6. In the projected form, second variation came within 10% of self-consistent runs for 56 of the 58 of those that had both."}, "notes": ["With so heavy an element, second variation can be a third off a self-consistent result.", "The anisotropy is for 0 K, and includes the dipolar energy. We haven't tested the orbital moments against measurements.", "The remaining notes are on the crystal's structure and ground state.", "Without a U, r²SCAN+rVV10 can turn an insulating sulfide or selenide with moments into a metal, as r²SCAN did GaV₄S₈ in our tests, though most such metals had no gap in HSE06 either.", "r²SCAN+rVV10 can give a metal moments that are too large, or that the real one lacks, and can choose the wrong order."], "caution": "The crystal's structure or ground state is in some doubt; see the notes after the results.", "structure": {"cell": {"a": 3.285, "c": 19.097}, "sites": [["Ta", "1a", 0, 0, 0], ["V", "1a", 0, 0, 0.3573], ["V", "1b", "1/3", "2/3", 0.6709], ["Se", "1b", "1/3", "2/3", 0.0903], ["Se", "1b", "1/3", "2/3", 0.9098], ["S", "1a", 0, 0, 0.5948], ["S", "1a", 0, 0, 0.7471], ["S", "1b", "1/3", "2/3", 0.2811], ["S", "1b", "1/3", "2/3", 0.4335]], "relaxed_in": "r²SCAN+rVV10", "starting_structure": "a calculated one from the Alexandria database"}, "values": {"anisotropy_constant_MJ_per_m3": -6.37, "anisotropy_energy_meV_per_magnetic_atom": -3.5, "easy_plane_at_right_angles_to": "c", "direction_is_clear_of_the_k_point_error": true, "orbital_moments_μB": {"spins along c": {"Ta": -0.052, "V1": -0.011, "V2": -0.011, "Se1": 0.001, "Se2": 0.0}, "spins along a": {"Ta": -0.002, "V1": -0.006, "V2": -0.007, "Se1": 0.006, "Se2": 0.005}}}, "ground_state": {"method": "r²SCAN+rVV10", "program": "dft", "energy_above_hull_meV_per_atom": 114, "magnetic_order": "ferrimagnetic", "kind_of_order_is_decided_in_this_method": false}, "notes_on_the_results": {"notes": ["In the calculated order, spins are parallel out to 5.69 Å, and opposed in all of the V1–V2 pairs at 6.28 Å and in none of the V1–V1 pairs at 6.57 Å. An element's sites are numbered as they come in the structure. The real crystal's pattern can be another.", "Spin–orbit coupling is added to the collinear state by second variation. In r²SCAN the spin moments within atomic spheres are Ta 0.34, V1 −1.00, V2 1.00, Se1 0.03, S1 −0.08, S2 −0.09, S3 0.08, S4 0.08 μB. The magnetic atoms are taken to be those of V1 and V2.", "The spins lie in the plane at right angles to c. Along c they cost 3.55 meV per magnetic atom more, so K = −6.37 MJ/m³, to within about 0.36 from the k-points and how they are summed.", "In meV per magnetic atom, the energy along a less that along c is made of −3.45 from spin–orbit coupling in second variation with smearing, −0.08 from removing the smearing and −0.02 from the dipolar fields between the atoms (without a sample's shape). Half the change in each element's spin–orbit energy is Ta −2.62, V −0.08, Se −0.52, S −0.02. That splits what two elements cause together equally between them, and would add up to the first part if second order were exact.", "Orbital moments are means over a site's atoms, projected on orthogonalised (Löwdin) atomic orbitals, in second variation, and positive where parallel to the atom's spin.", "The dipolar part is summed over the spin density of the run without spin–orbit coupling. It leaves out each atom's field on itself, taking an atom to be all the points that lie nearest to it.", "In its projected form, r²SCAN sees the spin density only along the direction that is being tested, so a tilt of the spins away from that direction has no exchange field.", "The finest k-mesh has 6,534 points. The directions' energies are summed on it by tetrahedra, which have no smearing but converge more slowly with the k-mesh. The density, the spin and orbital moments and the elements' shares have a Gaussian smearing of 0.1 eV. The PAW data and the cutoff, of 495 eV, are the defaults of the DFT code.", "The remaining notes are on the crystal's structure and ground state.", "The magnetic order is undecided, since the lowest states are too close to rank with confidence.", "Spin–orbit coupling takes the ground state's density of states at the Fermi level from 0.20 to 0.26 per eV per atom."]}, "run_times": {"this_property": ["r²SCAN single point (9 atoms, 242 k-points, spin-polarised): 50 s on 4 vCPUs (Intel Xeon).", "NumPy and SciPy, dipolar sum over the spin density: 7 s on 4 vCPUs (Intel Xeon).", "r²SCAN single point with force-theorem magnetic anisotropy, continued from the converged state, 3 runs (9 atoms, 242 k-points, spin-polarised): from 59 s to 8.0 min (6,534-point k-mesh for the non-self-consistent bands) on 4 vCPUs (Intel Xeon), summing to 12 min.", "Together these used 53 vCPU-minutes."]}}